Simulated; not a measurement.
{"formula": "V4SiSe8", "space_group": "F-43m", "property": "Raman spectrum", "method": {"name": "harmonic modes at Γ, from force constants by displacements in r²SCAN", "program": "The DFT code, with our own scripts for the modes and their symmetries", "known_error": "In our tests on 8 metals, half of 23 measured Raman lines were met within 2.1%, but three were 13 to 15% off."}, "notes": ["Only a few kinds of bond are examined in naming a mode's motion, so it may also stretch others.", "The lines' areas aren't calculated.", "The magnetic order has less symmetry than the atoms, and the modes are averaged over its domains, so any splitting that it causes is left out.", "Scattering by magnons is left out.", "The k-points can move a metal's low modes far: in our tests a denser mesh raised one by half in one metal, and made a large imaginary one real in another.", "The remaining notes are on the crystal's structure and ground state.", "r²SCAN can give a metal moments that are too large, or that the real one lacks, and can choose the wrong order."], "caution": "Some of these results are doubtful; see the notes after them.", "structure": {"cell": {"a": 10.255}, "sites": [["V", "16e", 0.3931, 0.3931, 0.3931], ["Si", "4a", 0, 0, 0], ["Se", "16e", 0.1318, 0.1318, 0.1318], ["Se", "16e", 0.6286, 0.6286, 0.6286]], "relaxed_in": "r²SCAN", "starting_structure": "a calculated one, made by putting other elements into a structure from the Materials Project or the Crystallography Open Database and relaxing it with the learned potential PET-OMat"}, "values": {"lines_allowed_by_symmetry": 12, "strongest_line_cm-1": null, "strongest_line_percent_of_area": null, "strongest_line_efficiency_1e-9_per_cm_per_sr": null, "total_efficiency_1e-9_per_cm_per_sr": null, "lines": [{"frequency_cm-1": 118, "symmetry": "T2", "kinetic_energy_and_motion": "Se 82%"}, {"frequency_cm-1": 131, "symmetry": "E", "kinetic_energy_and_motion": "Se 84%, V 16%"}, {"frequency_cm-1": 134, "symmetry": "T2", "kinetic_energy_and_motion": "Se 79%, V 21%"}, {"frequency_cm-1": 156, "symmetry": "E", "kinetic_energy_and_motion": "Se 90%"}, {"frequency_cm-1": 177, "symmetry": "T2", "kinetic_energy_and_motion": "Se 92%"}, {"frequency_cm-1": 191, "symmetry": "A1", "kinetic_energy_and_motion": "Se 69%, V 31%"}, {"frequency_cm-1": 211, "symmetry": "A1", "kinetic_energy_and_motion": "Se 95%"}, {"frequency_cm-1": 215, "symmetry": "T2", "kinetic_energy_and_motion": "V 71%, Se 29%; stretches V–Se"}, {"frequency_cm-1": 252, "symmetry": "E", "kinetic_energy_and_motion": "V 75%, Se 25%; stretches V–Se"}, {"frequency_cm-1": 274, "symmetry": "A1", "kinetic_energy_and_motion": "V 64%, Se 36%; stretches V–Se"}, {"frequency_cm-1": 319, "symmetry": "T2", "kinetic_energy_and_motion": "V 57%, Se 33%; stretches V–Se"}, {"frequency_cm-1": 366, "symmetry": "T2", "kinetic_energy_and_motion": "Si 76%; stretches Si–Se"}], "optical_modes_by_where_symmetry_allows_them": {"Raman": "3A1 + 3E", "Raman and infrared": "6T2", "neither Raman nor infrared": "3T1"}}, "ground_state": {"method": "r²SCAN", "program": "dft", "energy_above_hull_meV_per_atom": 40, "magnetic_order": "antiferromagnetic"}, "notes_on_the_results": {"notes": ["In frozen waves, with the same functional and other k-points, the mode nearest to the one at 177 cm⁻¹ lies at 192, so that frequency is doubtful.", "In frozen waves, with the same functional and other k-points, the mode nearest to the one at 274 cm⁻¹ lies at 292, so that frequency is doubtful.", "In r²SCAN the crystal has no gap, so any laser would be in resonance.", "A separate calculation of its harmonic spectrum, by frozen waves, found no imaginary mode at its own wavevectors.", "The remaining notes are on the crystal's structure and ground state.", "In its magnetic order, a distortion strains the crystal by up to 1.0% and shifts atoms by up to 0.04 Å, which is averaged out in the structure that is given.", "The ground state's bands, in r²SCAN, touch or overlap only slightly, and that functional can close a real gap."]}, "run_times": {"this_property": ["r²SCAN finite-difference Γ-point phonons with their ground state (26 atoms, 245 k-points, spin-polarised): 4.0 h on 16 vCPUs (Intel Xeon)."]}}